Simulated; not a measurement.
{"formula": "HfPt", "space_group": "Cmcm", "property": "Bader charges", "method": {"name": "r²SCAN, with Bader's analysis of the density", "program": "our DFT code", "known_error": "In our tests on over 100 crystals, our DFT code's and VASP's mean charges of an element differed by 0.01 e in the median, and by about 0.3 e at most, in perchlorates, where our DFT code's match a calculation with all the electrons."}, "notes": ["A Bader charge is not an oxidation state: in a salt it's usually smaller, and in an alloy it also counts how the atoms share the space.", "Our own script averages the atoms' charges, and gives any maximum of the density on a bond between two like atoms of a non-metal or metalloid to those atoms.", "Electrons between the atoms, as in an electride, count as an atom's unless the density has a maximum there.", "The values leave out spin–orbit coupling."], "values": {"mean_charges_e": {"Hf": 1.85, "Pt": -1.85}, "mean_basin_volumes_Å3": {"Hf": 13.1, "Pt": 24.2}}, "structure": {"cell": {"a": 3.381, "b": 10.321, "c": 4.277}, "sites": [["Hf", "4c", 0, 0.1421, 0.25], ["Pt", "4c", 0, 0.4074, 0.25]], "relaxed_in": "r²SCAN", "starting_structure": "a calculated one from the Materials Project"}, "ground_state": {"method": "r²SCAN", "program": "our DFT code", "energy_above_hull_meV_per_atom": 0, "magnetic_order": "none"}, "run_times": {"this_property": ["Our DFT code, r²SCAN single point with Bader charges (4 atoms, 3,000 k-points): 18 s on 4 vCPUs (AMD EPYC)."]}}